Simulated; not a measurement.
{"formula": "MnFeSi2O6", "space_group": "C2/c", "property": "effective masses", "method": {"name": "r²SCAN+U without spin–orbit coupling or phonons, as the bare bands' conductivity masses, averaged over each edge's carriers at 300 K", "program": "The DFT code and BoltzTraP2 26.3.1"}, "notes": ["A carrier's mass is the harmonic mean over directions.", "The distance to the next band is the least at one k-point, among the states within 0.1 eV of the edge.", "The moments are held in their order, which a real crystal may have lost at 300 K. Another order, even of nearly the same energy, can halve or double a heavy mass.", "These masses can depend strongly on the U, and with the same U two codes differed by a quarter in one of our tests. Real carriers in such a crystal may hop as small polarons, which are left out.", "Coordinates of k are in the reciprocal axes of the conventional cell.", "The remaining notes are on the crystal's structure and ground state.", "In our tests on oxides, the gap in r²SCAN with a U missed measured ones by 0.5 eV on average, and was about as often too wide as too narrow.", "r²SCAN+U can choose the wrong magnetic order, or give one to a crystal that really has none."], "caution": "Some of these results are doubtful; see the notes after them.", "structure": {"cell": {"a": 9.852, "b": 9.311, "c": 5.318, "beta": 109.41}, "sites": [["Mn", "4e", 0, 0.1013, 0.25], ["Fe", "4e", 0, 0.7487, 0.25], ["Si", "8f", 0.1992, 0.4157, 0.2313], ["O", "8f", 0.1213, 0.2646, 0.1258], ["O", "8f", 0.1261, 0.0875, 0.6613], ["O", "8f", 0.1464, 0.5265, 0.9754]], "relaxed_in": "r²SCAN+U (U = 1.7 eV on Mn and 2.5 eV on Fe)", "starting_structure": "a calculated one from the Alexandria database"}, "values": {"electron_mass_mₑ": 0.59, "electron_masses_by_direction_mₑ": {"along b": 0.55, "along [10−1]": 0.56, "at 24° from the normal to the ab plane": 0.68}, "electron_density_of_states_mass_mₑ": 0.58, "effective_density_of_conduction_states_at_300_K_per_cm3": 1.1e+19, "conduction_bottom_at": "Γ", "distance_to_the_next_conduction_band_of_its_spin_eV": 0.61, "hole_mass_mₑ": 15, "hole_masses_by_direction_mₑ": {"at 10° from [10−1]": 12, "along b": 17, "at 24° from [101]": 18}, "hole_density_of_states_mass_mₑ": 10, "effective_density_of_valence_states_at_300_K_per_cm3": 7.9e+20, "valence_top_at": "zone-boundary point k = (0, 1, 0)", "distance_to_the_next_valence_band_of_its_spin_eV": 0.02}, "ground_state": {"method": "r²SCAN+U", "program": "dft", "energy_above_hull_meV_per_atom": 3, "magnetic_order": "antiferromagnetic"}, "notes_on_the_results": {"notes": ["The remaining notes are on the crystal's structure and ground state.", "The crystal's relaxation moved far from the starting structure."], "on_the_method": {"known_error": "We have no test on magnets or on bands as narrow as its holes', whose masses depend strongly on the functional and the U, and whose real carriers often hop as small polarons."}}, "run_times": {"this_property": ["r²SCAN+U single point with band energies, 5 runs (20 atoms, 168 k-points, spin-polarised): from 31 s (bands at 84 k-points) to 83 s (bands at 320 k-points) on 16 vCPUs (AMD EPYC), summing to 4.2 min.", "BoltzTraP2, band interpolation and Boltzmann transport (20 atoms, 8 bands, 290 irreducible k-points): 8 s on 4 vCPUs (AMD EPYC).", "Together these used 69 vCPU-minutes."]}}